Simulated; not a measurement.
{"formula": "Bi2Te3", "space_group": "R-3m", "property": "the optical frequencies, with the atoms that move in each", "method": {"name": "lattice dynamics at Γ, starting from the crystal as relaxed in r²SCAN+D4", "program": "our DFT code", "run_in": "r²SCAN+D4", "as_run": ["Our DFT code calculated the vibrations at Γ from displacements in r²SCAN+D4, for the relaxed crystal."], "in_general": "The harmonic frequencies at the zone centre of the primitive cell are calculated in the ground state's own method and magnetic order, for a metal or an insulator. They leave out the longitudinal shift, anharmonicity and the rest of the zone, so they can't show that a crystal is stable. Against 15 or more crystals' measurements, r²SCAN's and HSE06's highest frequency was typically 2 or 3% off, more if soft. Our DFT code gives the force constants, or VASP the forces on displaced atoms, from which our own scripts take them. The scripts impose the crystal's symmetry and the acoustic sum rule, and find the modes."}, "notes": ["Our DFT code calculated the vibrations at Γ from displacements in r²SCAN+D4, for the relaxed crystal."], "structure": {"cell": {"a": 4.4, "c": 31.706}, "sites": [["Bi", "6c", 0, 0, 0.3978], ["Te", "3a", 0, 0, 0], ["Te", "6c", 0, 0, 0.215]], "relaxed_in": "r²SCAN+D4", "starting_structure": "a measured one from the Crystallography Open Database"}, "values": {"lowest_optical_vibration_at_Γ_in_cm⁻¹": 38, "highest_vibration_at_Γ_without_the_longitudinal_shift_in_cm⁻¹": 145}, "notes_on_the_results": {"notes": ["Optical vibrations at Γ in cm⁻¹, each with the element that has the largest share of its kinetic energy: 38 (×2, 72% Bi), 60 (54% Bi), 63 (×2, 56% Te), 103 (×2, 96% Te), 109 (×2, 72% Te), 110 (95% Te), 136 (57% Te), 145 (54% Te). In a polar crystal these are the transverse frequencies.", "Each element's frequency in cm⁻¹, if one of its atoms moved in every primitive cell, all in step, with the other atoms held, as a root mean square over sites and directions: Bi 74 and Te 93. The root mean square of all the frequencies at Γ, with the three acoustic ones as zero, is 86 cm⁻¹."]}, "run_times": {"this_calculation": ["Our DFT code, r²SCAN+D4 finite-difference Γ-point phonons with their ground state, 2 runs (5 atoms): 53 s (338 k-points) and 64 s (968 k-points) on 16 vCPUs (Intel Xeon)."]}}